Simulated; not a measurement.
{"formula": "ScHfPd4", "space_group": "C2/m", "property": "plasma frequency and Fermi velocity", "method": {"name": "r²SCAN", "program": "The DFT code and BoltzTraP2 26.3.1", "known_error": "In our tests on 28 metals, its plasma frequencies missed the measured ones by 13% in the median and were mostly too high, most of all in the magnets Fe and FeSn, at 1.7 and 2.6 times the measured."}, "notes": ["BoltzTraP2 interpolated the bands from 4521 irreducible k-points. The sums over the Fermi surface are at 300 K, without spin–orbit coupling. The plasma frequency is Drude's, unscreened. All electrons are taken to have one mean free path λ, which isn't calculated. Correlations that make electrons heavier are left out."], "structure": {"cell": {"a": 9.477, "b": 3.414, "c": 6.658, "beta": 110.61}, "sites": [["Sc", "2a", 0, 0, 0], ["Hf", "2c", 0, 0, 0.5], ["Pd", "4i", 0.3391, 0, 0.1725], ["Pd", "4i", 0.3391, 0, 0.6659]], "relaxed_in": "r²SCAN", "starting_structure": "a calculated one from the Alexandria database"}, "values": {"plasma_frequency_eV": 4.04, "rms_fermi_velocity_1e5_m_per_s": 4.23, "resistivity_times_mean_free_path_1e-16_ohm_m2": 13.9, "lowest_plasma_frequency_eV": 3.85, "highest_plasma_frequency_eV": 4.13, "resistivity_times_mean_free_path_along_best_axis_1e-16_ohm_m2": 12.2, "resistivity_times_mean_free_path_along_worst_axis_1e-16_ohm_m2": 16.0}, "ground_state": {"method": "r²SCAN", "program": "dft", "energy_above_hull_meV_per_atom": 86, "magnetic_order": "none"}, "notes_on_the_results": {"notes": ["The plasma frequency is 4.13 eV along [101], 4.13 along b and 3.85 at 20° from c, with a root mean square of 4.04. On their own k-mesh, these sums have 0.59 states per eV and atom at the Fermi level.", "The resistivity times λ is 12.2 × 10⁻¹⁶ Ω m² at 2° from the normal to the bc plane, 13.9 along b and 16.0 at 2° from c, with a harmonic mean of 13.9."]}, "run_times": {"this_property": ["r²SCAN single point with band energies, 9 runs (6 atoms, 480 k-points): from 7 s (bands at 573 k-points) to 39 s (bands at 1,507 k-points) on 16 vCPUs, summing to 2.5 min.", "BoltzTraP2, band interpolation and Boltzmann transport, 3 runs (6 atoms, 4 bands): from 5 s (224 irreducible k-points) to 18 s (1,513 irreducible k-points) on 4 vCPUs (AMD EPYC), summing to 28 s.", "BoltzTraP2, band interpolation and Boltzmann transport (6 atoms, 4 bands, 4,521 irreducible k-points): 44 s on 32 vCPUs (Intel Xeon).", "Together these used 65 vCPU-minutes."]}}